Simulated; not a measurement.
{"formula": "Na2USn2S6", "space_group": "C2/m", "property": "spin–orbit splittings at the band edges", "method": {"name": "r²SCAN with spin–orbit coupling", "program": "dft", "known_error": "In our tests on 11 semiconductors with no atom heavier than tellurium, r²SCAN's split-off energies were typically 5% under the measured ones (in Carrier and Wei, arXiv:cond-mat/0403409), while its gaps are usually too narrow, and its spin splittings have had only one test against measurement (Sakano et al., arXiv:1205.3005)."}, "notes": ["The bands, and so the gap, were made self-consistent with spin–orbit coupling, with no atom moved.", "The crystal has an inversion, which with time reversal keeps every level twofold, so no band's spins are split.", "Coordinates of k are in the reciprocal axes of the conventional cell.", "The remaining notes are on the crystal's structure and ground state.", "The ground state's two gaps alone don't show whether spin–orbit coupling has inverted the bands.", "With spin–orbit coupling a gap in r²SCAN+rVV10 is usually too narrow, unless the bands are inverted, so it needn't be nearer the real one than the gap without."], "caution": "Some of these results are doubtful; see the notes after them.", "values": {"r²SCAN_gap_without_the_coupling_eV": 0.56, "r²SCAN_gap_with_the_coupling_eV": 0.36, "valence_top_at": "zone-boundary point k = (0.5, 0.5, 0)", "conduction_bottom_at": "near k = (0.33, 1, 0)", "valence_spin_splitting_meV": 0, "valence_spin_splitting_coefficient_α_eV_Å": 0, "conduction_spin_splitting_meV": 0, "conduction_spin_splitting_coefficient_α_eV_Å": 0}, "structure": {"cell": {"a": 7.143, "b": 11.965, "c": 6.797, "beta": 110.82}, "sites": [["Na", "4g", 0, 0.1764, 0], ["U", "2c", 0, 0, 0.5], ["Sn", "4h", 0, 0.3309, 0.5], ["S", "4i", 0.2176, 0, 0.2766], ["S", "8j", 0.2289, 0.1574, 0.7249]], "relaxed_in": "r²SCAN+rVV10", "starting_structure": "a calculated one from the Alexandria database"}, "ground_state": {"method": "r²SCAN+rVV10", "program": "dft", "energy_above_hull_meV_per_atom": 90, "magnetic_order": "none"}, "notes_on_the_results": {"notes": ["In so narrow a gap the coupling may have inverted the bands, which this calculation doesn't check.", "Without the coupling, the conduction edge at the zone-boundary point k = (0.5, 0.5, 0) has three levels within 216 meV. With it, the second pair of levels there lies 378 meV higher than the first, and the third 611 meV higher. The closest fit to one threefold level has a split-off energy of 466 meV. That doesn't count as a value, since they may be unrelated f levels of U.", "Without the coupling, the valence edge isn't a threefold level that lies clear of the other bands, so it gets no split-off energy.", "The remaining notes are on the crystal's structure and ground state.", "At its size, the gap in r²SCAN+rVV10 is typically 20 to 40% too narrow, by our tests, and can be under half the real one."]}, "run_times": {"this_property": ["r²SCAN single point, 2 runs (11 atoms): 9 s (36 k-points) and 22 s (160 k-points) on 4 vCPUs (Intel Xeon).", "r²SCAN single point with band energies (11 atoms, 100 k-points, bands at 151 k-points): 16 s on 16 vCPUs (Intel Xeon).", "r²SCAN single point with band energies (11 atoms, 100 k-points, bands at 19 k-points): 31 s on 4 vCPUs (Intel Xeon).", "r²SCAN+SOC single point with band energies (11 atoms, 4×4×4 k-mesh, with a search for the band edges over many further k-points): 25 s on 16 vCPUs (Intel Xeon).", "Together these used 15 vCPU-minutes."]}}